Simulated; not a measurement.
{"formula": "K2Cu3Zn(PO4)3F", "space_group": "P2_1/m", "property": "refractive index and optical absorption", "method": {"name": "r²SCAN by independent particles, moved to HSE06's gap, without excitons, local fields, phonons or spin–orbit coupling", "program": "dft", "known_error": "We have no test on magnets, and in our tests on 54 other crystals with direct gaps over 1.2 eV, it missed the refractive index measured below the gap by 3% on average."}, "notes": ["The onsets share the error of HSE06's gap. In our tests on nine magnetic oxides of copper, HSE06's gap was always wider than the measured one, by 1.4 eV on average.", "Coordinates of k are in the reciprocal axes of the conventional cell.", "The remaining notes are on the crystal's structure and ground state.", "r²SCAN can choose the wrong magnetic order, or give one to a crystal that really has none."], "caution": "Some of these results are doubtful; see the notes after them.", "structure": {"cell": {"a": 4.885, "b": 14.414, "c": 7.898, "beta": 90.09}, "sites": [["K", "2a", 0, 0, 0], ["K", "2e", 0.0523, 0.25, 0.3642], ["Cu", "2c", 0, 0, 0.5], ["Cu", "4f", 0.4315, 0.637, 0.3555], ["Zn", "2e", 0.5315, 0.25, 0.0475], ["P", "2e", 0.0267, 0.25, 0.8226], ["P", "4f", 0.4977, 0.5669, 0.7045], ["O", "2e", 0.3452, 0.25, 0.8283], ["O", "2e", 0.9197, 0.25, 1.0061], ["O", "4f", 0.064, 0.662, 0.2726], ["O", "4f", 0.1916, 0.5768, 0.6594], ["O", "4f", 0.331, 0.0791, 0.4637], ["O", "4f", 0.4158, 0.1408, 0.1694], ["O", "4f", 0.4405, 0.5285, 0.2184], ["F", "2e", 0.5609, 0.25, 0.5124]], "relaxed_in": "r²SCAN", "starting_structure": "a measured one from the Crystallography Open Database"}, "values": {"refractive_index_at_long_wavelengths": 1.68, "electronic_permittivity": 2.82, "refractive_index_at_589_nm": 1.71, "refractive_index_at_589_nm_by_polarisation": {"at 28° from c": 1.64, "along b": 1.72, "at 28° from a": 1.76}, "birefringence_at_long_wavelengths": 0.097, "birefringence_at_589_nm": 0.118, "abbe_number": 31, "onset_of_direct_absorption_at_1_per_μm_eV": 4.07, "onset_above_band_gap_eV": 0.03, "onset_of_direct_absorption_at_10_per_μm_eV": 4.17, "direct_absorption_at_589_nm_per_μm": 0, "efficiency_of_an_ideal_solar_cell_0.5_μm_thick_by_direct_absorption_percent": 0.0}, "ground_state": {"method": "r²SCAN", "program": "dft", "energy_above_hull_meV_per_atom": 0, "magnetic_order": "antiferromagnetic"}, "notes_on_the_results": {"notes": ["Every transition is moved up by 2.33 eV, which makes the least direct gap 4.06 eV, as in HSE06. That is also its band gap, to within 0.02 eV.", "The transition across r²SCAN's least direct gap, at the zone-boundary point k = (0.5, 0.5, −0.5), is forbidden or nearly so: its Kane energy 2|p|²/m is under 0.01 eV. No transition at that point up to 3.0 eV higher has a mean Kane energy of 1 eV.", "Some polarisation reaches 1 per μm at 4.06 eV, and at 4.15 eV all of them do, a spread of 0.09 eV. The first polarisation lies along b and the last at 20° from c, 90° apart.", "Up to 11 eV, the mean ε₂, smoothed by 0.1 eV, has peaks of 1.6 at 4.3 eV and 1.2 at 5.4 eV.", "The shift exceeds the gap that it corrects, so the strength of the absorption near the edge is uncertain. Where that absorption is strong, the index is uncertain too, even at long wavelengths. In a magnet one shift for all transitions is crude, and those within an ion's own shell, which colour many such crystals, are missing. Local fields, which are strong in a molecule or a molecular ion, would lower the index most along its bonds, and can halve the birefringence.", "The remaining notes are on the crystal's structure and ground state.", "Without a U, the gap in r²SCAN of a compound with moments on an open d shell can be several times too narrow."]}, "run_times": {"this_property": ["HSE06 single point with band energies (44 atoms, 18 k-points, bands at 6 k-points, spin-polarised): 90 s on 32 vCPUs (AMD EPYC).", "r²SCAN single point with independent-particle optics (44 atoms, 72 k-points, 304 bands, k·p interpolation between the k-points, spin-polarised): 7.4 min on 16 vCPUs (Intel Xeon).", "r²SCAN single point with independent-particle optics (44 atoms, 72 k-points, 1 k-point for the optics, 61 empty bands, spin-polarised): 2.8 min on 16 vCPUs (AMD EPYC).", "Together these used 3.5 vCPU-hours."]}}